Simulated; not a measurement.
{"formula": "Ag5Ga3", "space_group": "Pmm2", "property": "electric field gradients and quadrupole couplings", "method": {"name": "r²SCAN", "program": "dft", "known_error": "In our tests on 74 crystals, 83 quadrupole couplings of various elements lay typically 10% from the measured ones, and within 25% four times in five, though small ones can be far off."}, "notes": ["The gradients are for atoms at rest. Vzz is the tensor's principal value of largest size. A coupling is the size of eQVzz/h, for the isotope's tabulated quadrupole moment Q (Stone, IAEA, INDC(NDS)-0833, 2021). A site's number counts its element's sites in the structure's order."], "caution": "Some of these results are doubtful; see the notes after them.", "values": {"sites": {"Ag1": {"Vzz_1e21_V_per_m2": 2.4, "asymmetry": 0.12}, "Ag2": {"Vzz_1e21_V_per_m2": null}, "Ag3": {"Vzz_1e21_V_per_m2": -0.29, "asymmetry": 0.37}, "Ag4": {"Vzz_1e21_V_per_m2": -1.98, "asymmetry": 0.84}, "Ga1": {"Vzz_1e21_V_per_m2": 1.53, "asymmetry": 0.87, "Vzz_axis": "along a (towards a neighbouring Ga)", "isotope": "69Ga", "quadrupole_coupling_size_MHz": 6.31, "highest_NQR_line_MHz": 3.53}, "Ga2": {"Vzz_1e21_V_per_m2": -1.37, "asymmetry": 0.09, "Vzz_axis": "at 31° to its shortest bond (to Ag)", "isotope": "69Ga", "quadrupole_coupling_size_MHz": 5.66, "highest_NQR_line_MHz": 2.84}}}, "structure": {"cell": {"a": 2.868, "b": 5.762, "c": 8.238}, "sites": [["Ag", "1a", 0, 0, 0], ["Ag", "1a", 0, 0, 0.486], ["Ag", "1b", 0, 0.5, 0.4832], ["Ag", "2h", 0.5, 0.2495, 0.7431], ["Ga", "1b", 0, 0.5, 0.986], ["Ga", "2h", 0.5, 0.2529, 0.2363]], "relaxed_in": "r²SCAN", "starting_structure": "a calculated one from the Alexandria database"}, "ground_state": {"method": "r²SCAN", "program": "dft", "energy_above_hull_meV_per_atom": 51, "magnetic_order": "none"}, "notes_on_the_results": {"notes": ["In 10²¹ V/m², Vzz comes out as +0.15 (asymmetry 0.14) at Ag2. That isn't given as a value, since it changes much with the k-points.", "At Ga2, a coarser mesh of k-points changes the gradient by 14%.", "By Löwdin's projections, Ga1's p orbital along the axis of Vzz holds 0.66 electrons, and the two across it 0.78 each on average; Ga2's p orbital along the axis of Vzz holds 0.86 electrons, and the two across it 0.70 each on average. These counts move charge from anions to cations, so they compare only between sites with like neighbours, and to about 0.03 electron. In our tests an imbalance of under 0.2 electron followed the gradient poorly.", "At Ag1, Ag3 and Ag4, a coarser mesh of k-points may change the gradient by up to a quarter, or by 0.04 × 10²¹ V/m² where it is small.", "Where the asymmetry is near 1, Vzz's sign and axis say little."]}, "run_times": {"this_property": ["r²SCAN single point with electric field gradients, 2 runs (8 atoms): 12 s (1,320 k-points) and 33 s (2,800 k-points) on 16 vCPUs (AMD EPYC).", "r²SCAN single point (8 atoms, 630 k-points): 54 s on 4 vCPUs (AMD EPYC).", "Together these used 16 vCPU-minutes."]}}